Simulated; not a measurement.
{"formula": "Rb2Tl3I5", "space_group": "C2/m", "property": "Bader charges", "method": {"name": "r²SCAN+rVV10, with Bader's analysis of the density", "program": "our DFT code", "known_error": "In our tests on over 100 crystals, our DFT code's and VASP's mean charges of an element differed by 0.01 e in the median, and by about 0.3 e at most, in perchlorates, where our DFT code's match a calculation with all the electrons."}, "notes": ["Sites are numbered by element in the order of the structure's list, and are given only where an element's atoms differ by 0.05 e or more.", "A Bader charge is not an oxidation state: in a salt it's usually smaller, and in an alloy it also counts how the atoms share the space.", "Our own script averages the atoms' charges, and gives any maximum of the density on a bond between two like atoms of a non-metal or metalloid to those atoms.", "The values leave out spin–orbit coupling.", "The remaining notes are on the crystal's structure and ground state.", "Without spin–orbit coupling, the gap in r²SCAN+rVV10 of a halide of Tl or Pb is typically about 10% too narrow.", "With spin–orbit coupling a gap in r²SCAN+rVV10 is usually too narrow, so it needn't be nearer the real one than the gap without."], "values": {"mean_charges_e": {"Rb": 0.83, "Tl": 0.58, "I": -0.68}, "charges_of_unlike_sites_e": {"I1": -0.72, "I2": -0.64, "I3": -0.7}, "mean_basin_volumes_Å3": {"Rb": 30.6, "Tl": 35.3, "I": 54.7}}, "structure": {"cell": {"a": 18.384, "b": 4.734, "c": 12.901, "beta": 126.88}, "sites": [["Rb", "4i", 0.1647, 0, 0.7645], ["Tl", "2a", 0, 0, 0], ["Tl", "4i", 0.3877, 0, 0.6328], ["I", "2d", 0, 0.5, 0.5], ["I", "4i", 0.2106, 0, 0.3013], ["I", "4i", 0.3968, 0, 0.0766]], "relaxed_in": "r²SCAN+rVV10", "starting_structure": "a calculated one from the Alexandria database"}, "ground_state": {"method": "r²SCAN+rVV10", "program": "our DFT code", "energy_above_hull_meV_per_atom": 48, "magnetic_order": "none"}, "run_times": {"this_property": ["Our DFT code, r²SCAN+rVV10 single point with Bader charges (10 atoms, 96 k-points): 12 s on 16 vCPUs (Intel Xeon)."]}}